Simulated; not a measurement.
{"formula": "LaSnTe", "space_group": "P4/nmm", "property": "orbital make-up of the electronic states", "method": {"name": "r²SCAN+rVV10, with Löwdin's projections of the states", "program": "our DFT code", "known_error": "In our tests on 61 crystals, our DFT code and VASP agreed within 0.05 eV on a centre and 1 point on a share nine times in ten, but another choice of orbitals often changes a share by 10 to 60% of itself, and typically moves a centre by 0.1 eV, or by 0.3 for an early metal's d and 0.7 for a metal's p."}, "notes": ["Our DFT code projects the states on free atoms' orbitals, made orthogonal by Löwdin's method, and our own script averages over energy, so counts and shares are approximate.", "A shell's centre is the mean energy of the middle 80% of its filled states, over all its element's atoms, and its marks are the means around their 10% and 90% points. Its count includes its share of the bonds, so a formally empty shell has one too.", "Energies are from the Fermi level, and states are counted down to −12 eV, or −17 for La 5d, Sn 5s, Sn 5p, Te 5s and Te 5p. A shell may have gaps between its marks, so its centre is a mean and needn't be a level. Weight in a distant band can pull a mark far out, and the centre too.", "Densities of states are of both spins, and are converged to about 5%, except beside narrow peaks and in dips. Those at the Fermi level are averaged over about 0.1 eV, so beside a steep edge they take in its tail.", "The rest of the states lies in shells that aren't named, such as most elements' outer s, or in no orbital, as between the atoms. Most metals' empty p shells aren't projected on, so their neighbours' counts and shares take in part of that weight.", "The d shell of La is wide enough to take in part of the neighbours' states, so its weight in the filled states and at the Fermi level can be too high.", "The f shell of La is empty in the free atom, so its count is mixed in from other states, and its weight in the filled states and at the Fermi level depends much on the projection.", "These states are calculated without spin–orbit coupling, which would split Sn 5p and Te 5p."], "values": {"filled_shells": {"La 5d": {"electrons_per_atom": 2.0, "centre_eV": null, "lower_mark_eV": null, "upper_mark_eV": -0.4}, "La 4f": {"electrons_per_atom": 0.2, "centre_eV": -1.47, "lower_mark_eV": -4.2, "upper_mark_eV": -0.2}, "Sn 5s": {"electrons_per_atom": 1.5, "centre_eV": -6.71, "lower_mark_eV": -8.9, "upper_mark_eV": -3.2}, "Sn 5p": {"electrons_per_atom": 2.6, "centre_eV": -1.93, "lower_mark_eV": null, "upper_mark_eV": -0.3}, "Te 5s": {"electrons_per_atom": 1.6, "centre_eV": -10.71, "lower_mark_eV": -11.1, "upper_mark_eV": -10.3}, "Te 5p": {"electrons_per_atom": 4.4, "centre_eV": -2.4, "lower_mark_eV": -3.6, "upper_mark_eV": -1.1}}, "states_at_the_fermi_level_per_eV_per_atom": 0.59, "mean_states_per_eV_per_atom_in_ranges_from_the_fermi_level": {"−1.5 to 0 eV": 0.61, "−0.3 to 0 eV": 0.69, "0 to 0.3 eV": 0.57, "0 to 1.5 eV": 0.25}, "shares_at_the_fermi_level_percent": {"Sn 5p": 43, "La 5d": 34, "Te 5p": 14, "La 4f": 5, "Sn 5s": 2, "the rest": 2}, "states_at_the_fermi_level_per_eV_per_atom_of_its_element": {"La 5d": 0.6, "La 4f": 0.085, "Sn 5s": 0.034, "Sn 5p": 0.76, "Te 5s": 0.003, "Te 5p": 0.25}}, "structure": {"origin_choice": 2, "cell": {"a": 4.37, "c": 9.866}, "sites": [["La", "2c", 0.25, 0.25, 0.2841], ["Sn", "2a", 0.75, 0.25, 0], ["Te", "2c", 0.25, 0.25, 0.6266]], "relaxed_in": "r²SCAN+rVV10", "starting_structure": "a calculated one from the Alexandria database"}, "ground_state": {"method": "r²SCAN+rVV10", "program": "our DFT code", "energy_above_hull_meV_per_atom": 49, "magnetic_order": "none"}, "notes_on_the_results": {"notes": ["Part of La 5d lies far down, among the s bands, which pull its lower mark down to −8.1 eV, and can pull its centre too, which comes out at −2.43 eV, so neither is given as a value.", "Part of Sn 5p lies far down, among the s bands, which pull its lower mark down to −6.5 eV, so that isn't given as a value.", "Within 1.5 eV of the Fermi level the density of states, per eV and atom and averaged over about 0.1 eV, is highest (0.86) at −0.55 eV. It stays above half of that from −0.88 to +0.23 eV. Within 1.5 eV of the Fermi level it is lowest (0.087) at +1.35 eV."]}, "run_times": {"this_property": ["Our DFT code, r²SCAN+rVV10 single point with density of states (6 atoms, 256 k-points, 1,575-point k-mesh for the density of states): 16 s on 16 vCPUs (AMD EPYC)."]}}